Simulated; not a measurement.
{"formula": "K2Fe2O(AsO4)2", "space_group": "Pnma", "property": "electric field gradients and quadrupole couplings", "method": {"name": "r²SCAN+U (U = 2.5 eV on Fe)", "program": "dft", "known_error": "In our tests on 74 crystals, none a known magnet or with a U, 83 quadrupole couplings lay typically 10% from the measured ones, but small ones can be far off, and in four salts with nearly degenerate d orbitals Fe's Mössbauer splittings were mostly 1.6 to 3 times too large."}, "notes": ["The gradients are for atoms at rest. Vzz is the tensor's principal value of largest size. A coupling is the size of eQVzz/h, for the isotope's tabulated quadrupole moment Q (Stone, IAEA, INDC(NDS)-0833, 2021). A site's number counts its element's sites in the structure's order.", "The gradients are those of the magnetic state, whose order, uneven filling of the orbitals or slight distortion can give a site a gradient or an asymmetry that the structure's symmetry forbids. Where it makes a site's atoms differ, the largest is given. An NQR line leaves out the hyperfine field of that order, which would split it.", "The remaining notes are on the crystal's structure and ground state.", "A non-collinear magnetic order, of which none was calculated, may be lower.", "In our tests on oxides, the gap in r²SCAN with a U missed measured ones by 0.5 eV on average, and was about as often too wide as too narrow.", "r²SCAN+U can choose the wrong magnetic order, or give one to a crystal that really has none."], "structure": {"cell": {"a": 8.55, "b": 5.772, "c": 17.908}, "sites": [["K", "4c", 0.0436, 0.25, 0.2337], ["K", "4c", 0.0959, 0.25, 0.6315], ["Fe", "4a", 0, 0, 0], ["Fe", "4c", 0.2146, 0.25, 0.4326], ["As", "4c", 0.183, 0.25, 0.8518], ["As", "4c", 0.3244, 0.25, 0.0592], ["O", "4c", 0.0075, 0.25, 0.4754], ["O", "4c", 0.0448, 0.25, 0.9226], ["O", "4c", 0.0852, 0.25, 0.7728], ["O", "4c", 0.322, 0.25, 0.1518], ["O", "4c", 0.4391, 0.25, 0.4341], ["O", "8d", 0.1984, 0.5128, 0.3616], ["O", "8d", 0.2328, 0.0076, 0.0249]], "relaxed_in": "r²SCAN+U (U = 2.5 eV on Fe)", "starting_structure": "a calculated one from the Materials Project"}, "values": {"sites": {"K1": {"Vzz_1e21_V_per_m2": -1.93, "asymmetry": 0.34, "isotope": "39K", "quadrupole_coupling_size_MHz": 2.82, "highest_NQR_line_MHz": 1.44}, "K2": {"Vzz_1e21_V_per_m2": -2.6, "asymmetry": 0.14, "isotope": "39K", "quadrupole_coupling_size_MHz": 3.8, "highest_NQR_line_MHz": 1.9}, "Fe1": {"Vzz_1e21_V_per_m2": -7.62, "asymmetry": 0.37}, "Fe2": {"Vzz_1e21_V_per_m2": -8.92, "asymmetry": 0.58}, "As1": {"Vzz_1e21_V_per_m2": -10.1, "asymmetry": 0.52, "Vzz_axis": "towards a neighbouring O", "isotope": "75As", "quadrupole_coupling_size_MHz": 75.6, "highest_NQR_line_MHz": 39.5}, "As2": {"Vzz_1e21_V_per_m2": -6.81, "asymmetry": 0.38, "Vzz_axis": "towards a neighbouring O", "isotope": "75As", "quadrupole_coupling_size_MHz": 51.2, "highest_NQR_line_MHz": 26.2}, "O1": {"Vzz_1e21_V_per_m2": 12.9, "asymmetry": 0.24, "isotope": "17O", "quadrupole_coupling_size_MHz": 7.98, "highest_NQR_line_MHz": 2.37}, "O2": {"Vzz_1e21_V_per_m2": 12.4, "asymmetry": 0.44, "isotope": "17O", "quadrupole_coupling_size_MHz": 7.65, "highest_NQR_line_MHz": 2.22}, "O3": {"Vzz_1e21_V_per_m2": 13.5, "asymmetry": 0.08, "isotope": "17O", "quadrupole_coupling_size_MHz": 8.37, "highest_NQR_line_MHz": 2.51}, "O4": {"Vzz_1e21_V_per_m2": 13.5, "asymmetry": 0.03, "isotope": "17O", "quadrupole_coupling_size_MHz": 8.34, "highest_NQR_line_MHz": 2.5}, "O5": {"Vzz_1e21_V_per_m2": 2.14, "asymmetry": 0.66, "isotope": "17O", "quadrupole_coupling_size_MHz": 1.33, "highest_NQR_line_MHz": 0.371}, "O6": {"Vzz_1e21_V_per_m2": 13.1, "asymmetry": 0.29, "isotope": "17O", "quadrupole_coupling_size_MHz": 8.1, "highest_NQR_line_MHz": 2.39}, "O7": {"Vzz_1e21_V_per_m2": 12.4, "asymmetry": 0.39, "isotope": "17O", "quadrupole_coupling_size_MHz": 7.65, "highest_NQR_line_MHz": 2.23}}}, "ground_state": {"method": "r²SCAN+U", "program": "dft", "energy_above_hull_meV_per_atom": 0, "magnetic_order": "antiferromagnetic"}, "notes_on_the_results": {"notes": ["By Löwdin's projections, As1's p orbital along the axis of Vzz holds 0.67 electrons, and the two across it 0.67 each on average; As2's p orbital along the axis of Vzz holds 0.67 electrons, and the two across it 0.68 each on average. These counts move charge from anions to cations, so they compare only between sites with like neighbours, and to about 0.03 electron. In our tests an imbalance of under 0.2 electron followed the gradient poorly."]}, "run_times": {"this_property": ["r²SCAN+U single point with electric field gradients (60 atoms, 60 k-points, spin-polarised): 3.7 min on 16 vCPUs (Intel Xeon).", "r²SCAN+U single point (60 atoms, 60 k-points, spin-polarised): 2.5 min on 16 vCPUs (AMD EPYC).", "Together these used 99 vCPU-minutes."]}}